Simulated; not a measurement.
{"formula": "La2RhSn6", "space_group": "Amm2", "property": "optical response and colour of a metal", "method": {"name": "r²SCAN", "program": "dft", "known_error": "In our tests on 21 metals, its reflectance near 633 nm missed the measured one by 4 percentage points in the median, but by 19 to 28 in copper, TiN and AuAl₂, and in an earlier test by 38 in VN."}, "notes": ["The spectrum is that of independent particles, without local fields or spin–orbit coupling. The free electrons' damping isn't calculated, but taken as 0.1 eV. The transitions between bands are smeared by 0.1 eV, and their lifetimes, which would smooth peaks and dips, are left out.", "A reflectance is a flat surface's at normal incidence, and the colour is that of its mirror reflection in daylight. They and ε are means over polarisations. The film is free-standing and has that mean ε, and the sunlight is AM1.5G. The sphere is far smaller than the wavelength, and a value for a range is a mean over photon energy.", "r²SCAN misplaces the f levels of La, so the transitions from or to them are unreliable.", "The lowest plasmon is taken as the first energy at which ε₁ rises through zero with an ε₂ under 2, or under 5 if that zero is sharp. The strongest peak of energy loss can lie far higher. Over 8 eV ε₁ often grazes zero, so the plasmon can be many eV wide, and another zero could have counted. Its energy hasn't been tested against measurement."], "structure": {"cell": {"a": 4.528, "b": 4.47, "c": 24.382}, "sites": [["La", "2a", 0, 0, 0], ["La", "2a", 0, 0, 0.3343], ["Rh", "2b", 0.5, 0, 0.5548], ["Sn", "2a", 0, 0, 0.6111], ["Sn", "2a", 0, 0, 0.7289], ["Sn", "2b", 0.5, 0, 0.1122], ["Sn", "2b", 0.5, 0, 0.2305], ["Sn", "2b", 0.5, 0, 0.449], ["Sn", "2b", 0.5, 0, 0.8746]], "relaxed_in": "r²SCAN", "starting_structure": "a calculated one from the Alexandria database"}, "values": {"unscreened_plasma_energy_of_free_electrons_eV": 3.6, "least_unscreened_plasma_energy_over_polarisations_eV": 1.54, "polarisation_of_plasmon_and_onset": "along a", "lowest_plasmon_eV": 13.21, "interband_onset_eV": null, "reflectance_percent": {"450 nm": 48, "550 nm": 51, "633 nm": 54, "650 nm": 53}, "permittivity_at_633_nm": {"ε1": 2.1, "ε2": 19}, "interband_ε2": {"0.5 eV": 57, "0.75 eV": 46, "1 eV": 32, "1.25 eV": 23, "1.5 eV": 18, "2 eV": 19, "3 eV": 16, "5 eV": 8.0}, "colour_CIELAB": {"L*": 77, "a*": 1, "b*": 4, "C*": 4}, "sunlight_absorbed_by_an_opaque_piece_percent": 44, "daylight_through_a_10_nm_film_percent": 26, "width_of_hyperbolic_range_eV": 0.0, "absorption_of_a_small_sphere_in_water_um2_per_um3": {"400 to 700 nm": 15, "700 to 1350 nm": 5.8}, "mean_interband_ε2_from_800_to_2500_nm": 34}, "ground_state": {"method": "r²SCAN", "program": "dft", "energy_above_hull_meV_per_atom": 30, "magnetic_order": "none"}, "notes_on_the_results": {"notes": ["The free electrons' plasma energy is 3.60 eV (4.4 along a, 4.1 along b and 1.5 along c). The plasmon is given for light polarised along a, where the crystal conducts best. That polarisation's ε₁ first rises through zero at 2.79 eV, but with an ε₂ of 12 that is too damped to count as a plasmon. The lowest zero that is sharp, or has little loss, is the plasmon at 13.21 eV.", "For light polarised along a, the ε₂ of the transitions between bands is already over 1 at 0.3 eV, the lowest energy that is looked at, so no onset is given. A clear window, in which it stays under 1 just above the plasmon, is looked for only where the plasmon lies under 5 eV.", "At 633 nm, by axis, ε is −3.1 + 17i along a, −3.0 + 20i along b and 12 + 22i along c. Depending on the polarisation, it reflects 55% along a, 56% along b and 50% along c, a contrast of 6 points.", "The absorption of a small sphere of it in water has no strong, clear peak between 0.5 and 5 eV, but rises to 65 μm² per μm³ by 5 eV. The sphere's plasmon needs ε₁ near −3.5 and a small ε₂.", "From 0.3 eV, the lowest energy that is looked at, to 2.79 eV, ε₁ is negative for one polarisation and positive for another, and that is the widest of several such stretches. But to count as hyperbolic it has to be larger in size than ε₂ in both, and no such range is 0.05 eV wide. Within that stretch it comes nearest at 1.34 eV, where ε is −8.3 + 21i along a, −13 + 25i along b and 8.5 + 16i along c."]}, "run_times": {"this_property": ["r²SCAN single point with independent-particle optics (9 atoms, 240 k-points, 160 bands, k·p interpolation between the k-points): 3.5 min on 4 vCPUs (AMD EPYC)."]}}